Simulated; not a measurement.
{"material": "amorphous Ga₀.₆Al₀.₄O₁.₅ on 3C-SiC", "family": "amorphous insulators on silicon, germanium and other cubic channels", "design": {"channel": "3C-SiC", "host": "Ga", "guest": "Al", "share": 0.4, "nitrogen": 0}, "what": "band alignment of amorphous Ga₀.₆Al₀.₄O₁.₅ and 3C-SiC(001), as the mean of 10 stacks", "method": "A stack is periodic, with two abrupt interfaces on 3C-SiC(001), and has no native oxide, interlayer, hydrogen or fixed charge. Both of the channel's faces end in Si. The insulator has just enough extra anions to take the electrons of the faces' cut bonds. The insulator was melted and quenched between the faces by the learned potential PET-MAD, with every mass set to 25 u, under restraints that keep the channel whole, its back bonds free of anions, the anions apart and the film unpolarised. Then r²SCAN relaxed it for up to about eight steps at one k-point, with the channel's inner planes held, and lined up the two sides by the potentials at their atoms. The insulator's edges are medians over 6 cells of the glass alone, which PET-MAD quenched and r²SCAN relaxed. They are from PBE0 with 1/ε∞ of exact exchange, in one snapshot of PET-MAD's zero-point and 300 K vibrations. The channel's edges are HSE06's at r²SCAN's lattice, with the valence edge raised as spin–orbit coupling raises r²SCAN's. The code is our DFT code, but for the channel's lattice and spin–orbit shift and the glass's ε∞, which are VASP's. The optical permittivity is from r²SCAN in VASP.", "check_against_measurements": {"summary": "This method failed its check, against internal photoemission from one group on 12 channels and photoemission from seven groups on silicon. Between channels, a change in the insulator's conduction edge over the channel's valence edge was 0.68 eV off (root mean square), where 0.5 was allowed and predicting no change gives 0.70. A change of insulator was 0.69 eV off for electrons, against 0.64, and 0.87 for holes, against 0.92. Without silica, both were about twice as far off as predicting no change. Against internal photoemission, the conduction edges of insulators other than silica lay 0.5 eV too low on silicon, on average, and 0.5 eV too high on germanium. Barriers for holes were 0.7 eV too high on average, and Al₂O₃'s and HfO₂'s on silicon 0.9 to 2.3 eV too high. Nine of the alloy channels weren't compared, SiGe among them. The channel's gap, which the barrier for electrons subtracts, is unchecked, as are the density, the permittivity and the bonds.", "properties": {}}, "caveats": ["The potential feels no long-range field, and it sets where the ions near the interface end up, and so the interface's dipole. Melting eight pairs again in r²SCAN moved their mean barriers by up to 0.7 eV, and the standard errors leave that out.", "A stack has a gap if r²SCAN gives it over 0.3 eV at its one k-point. The others are averaged in, and the mean is unsound if they are the majority.", "By our own rule, a cell is partly crystallised if its cations' strongest Bragg peak is over half a perfect crystal's. Glassy ones have 0.15 to 0.4 of it, and some lie between.", "The hybrid's gaps of these glasses can miss those of real films by about 2 eV either way. Silica's is 9.9 eV against a measured 8.9 (Afanas'ev and Stesmans, 2000)."], "percent_of_stacks_with_a_gap": 100.0, "channel_gap_ev": 2.221, "values": {"electron_barrier_ev": 0.498, "hole_barrier_ev": 2.665, "insulator_gap_ev": 5.384, "density_g_cm3": 4.226, "optical_permittivity": 3.096}, "standard_errors_of_sampling": {"electron_barrier_ev": 0.184, "hole_barrier_ev": 0.197, "insulator_gap_ev": 0.097, "density_g_cm3": 0.053, "optical_permittivity": 0.029}, "standard_deviation_between_stacks_ev": 0.571, "with_the_glass_edges_from": {"r2scan": {"electron_barrier_ev": -0.284, "hole_barrier_ev": 1.101}, "hse06": {"electron_barrier_ev": 0.044, "hole_barrier_ev": 1.916}, "dielectric_dependent_pbe0_at_rest": {"electron_barrier_ev": 0.638, "hole_barrier_ev": 2.815}}, "partly_crystallised_but_counted_with_the_rest": {"stacks": "0 of 10", "cells_of_the_glass": "0 of 6"}, "definitions": "The barrier for holes is the channel's valence edge less the insulator's, and that for electrons is the insulator's conduction edge less the channel's. By our own rule, the glass's valence edge passes over one filled level for every 20 anions, which in oxides usually puts it 0.2 to 0.7 eV under the highest, and with nitrogen can put it further. Its conduction edge passes over up to as many empty levels that are spread over fewer than ten atoms.", "run_times": ["r²SCAN and HSE06 on the channel's crystal in our DFT code (8 atoms): 9 s on 16 vCPUs (AMD EPYC).", "melt, quench and vibrations of the glass with PET-MAD, 6 runs (125 atoms): 1,431 to 3,516 s each on 4 vCPUs (AMD EPYC, Intel Xeon).", "r²SCAN relaxation of the glass in our DFT code, 6 runs (125 atoms): 185 to 654 s each on 16 vCPUs (AMD EPYC, Intel Xeon).", "levels of the glass in our DFT code, once with HSE06 and twice with dielectric-dependent PBE0, 6 runs (125 atoms): 289 to 630 s each on 16 vCPUs (AMD EPYC, Intel Xeon).", "melt and quench of the insulator on the channel with PET-MAD, 10 runs (250 atoms): 720 to 1,575 s each on 16 vCPUs (AMD EPYC, Intel Xeon).", "r²SCAN relaxation of the stack in our DFT code, 10 runs (250 atoms): 101 to 225 s each on 16 vCPUs (AMD EPYC, Intel Xeon)."]}